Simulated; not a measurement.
{"material": "amorphous SiO₂/largely crystalline HfO₂ with an oxide layer of 75% Zr and 25% Pm", "family": "dipole layers between amorphous silica and largely crystalline hafnia", "design": {"dopant": "Zr", "codopant": "Pm", "share": 25}, "added_cations_1e14_per_cm2": {"Pm": 1.81, "Zr": 5.44}, "method": "Learned potentials made this structure. NEP89 quenched the two films, and PET-MAD relaxed them, and then, with every mass set to 25 u, melted the middle of the stack at 5000 K, held it at 3200 K for 4.5 ps, cooled it to 1400 K in 9 ps and then to 100 K, and relaxed it. r²SCAN in our DFT code at 500 eV (PAW, Γ point, dipole correction) then relaxed it for up to 12 steps, towards 0.12 eV/Å. Atoms tagged 0 stayed where the potentials put them, and those tagged 2 moved as one body. The undoped stacks' and crystalline oxides' values were calculated beforehand in our DFT code, with the same PAW files. A threshold shift is the vacuum step of a blank, which is the same stack with a layer of HfO₂, less this stack's. The learned potential is poor for open 4f shells, so it melted La in place of Pm, and only the DFT relaxation tells the two apart. There Pm is trivalent, with its 4f electrons held in the core, so their levels are left out of the gap.", "check_against_measurements": "This method missed its check: for six elements, differences between mean shifts were 0.32 V off, where 0.25 was allowed and predicting no change gives 0.44. That supports a large change's direction, and not its size. The other quantities are unchecked. No measured shift was compared for Pm. No measured shift was compared for Zr.", "limits": "There is no silicon channel, gate metal or fixed charge, and the layer was put at the interface by hand. The potentials have no explicit long-range electrostatics. PET-MAD's energies favour large dipoles more than r²SCAN's do, so it probably exaggerates differences between layers. The slab's free faces can set its gap. The melt's height is fixed by an assumed volume for each oxide, which the added thickness mostly repeats.", "note": "This is one small glass. Its step scatters from glass to glass by 0.6 to 1.2 V, depending on the layer, so only the mean of many is a prediction. A state's shares are as our DFT code divides it among the atoms, and another division would give other shares.", "caution": "Some of these results are doubtful; see the notes after them.", "zero_of_the_shifts": "The blank only adds HfO₂ to HfO₂, which should shift nothing, yet its vacuum step lies 0.26 ± 0.05 V from that of the stack with no layer, for an unknown cause. So the zero of these shifts is unsure by about that much, and those from the blank were mostly more negative than the measured ones. This layer's mean shift is negative from the blank and positive from the stack with no layer, so the calculation doesn't show which way it moves a threshold.", "threshold_shift_of_all_cells_V": {"mean": -0.224, "standard_error": 0.069, "cells": 126, "mean_from_the_stack_with_no_layer": 0.037}, "r2SCAN": {"vacuum_step_hafnia_less_silica_eV": -1.75, "slab_gap_eV": 3.781, "highest_filled_state_shares": {"O": 0.95, "Si": 0.0, "Hf": 0.05, "Zr": 0.01, "Pm": 0.0}, "lowest_empty_state_shares": {"O": 0.35, "Si": 0.0, "Hf": 0.21, "Zr": 0.38, "Pm": 0.06}, "threshold_shift_V": -0.075, "largest_force_left_eV_per_angstrom": 0.109, "dopants": {"Pm": {"effective_coordination_number": 4.65, "oxygen_bond_angstrom": 2.366, "share_of_its_oxygens_on_Si": 0.3, "share_of_its_oxygens_on_Hf": 0.7}, "Zr": {"effective_coordination_number": 4.85, "oxygen_bond_angstrom": 2.06, "share_of_its_oxygens_on_Si": 0.19, "share_of_its_oxygens_on_Hf": 0.81}}, "Si_O_Si_bridges": 44, "oxygens_on_one_Si": 8, "O_O_bonds": 0}, "structure_from_the_learned_potentials": {"cell_angstrom": [10.5, 10.5, 29.0], "elements": "O Si O O O O O O Si Si O O O Si O O O Si O O Si O O O Si Si O Si Si Si Si O O O O O O Si Si O Si O Si O O O O O Si Si O O O Si O O O Si O O Si O Si O O Si Si O O O O O Hf O O O Hf O O O O O O O O O Hf O Hf O O O O O O O Hf O O O O O Hf O Hf O O O Hf O Hf Hf Hf O O O Hf O Hf Hf O O O Hf Hf O Hf O Hf O O Hf O O O Hf O Hf Hf Hf O Hf O O Zr O O Zr Zr O Pm O O O O Zr O Zr O Pm O O O O Zr O O", "tags": "11000011000111110101000110110001100010001001010111000100100101010110100021211122221122221212212211122111121222221212111121122122212211111212211111111111111111111111111", "positions_angstrom": [[0.8, 8.426, 11.983], [0.774, 1.125, 9.254], [7.84, 9.416, 5.576], [8.157, 5.403, 7.365], [1.144, 0.239, 5.823], [3.814, 4.537, 5.563], [6.938, 8.985, 10.29], [6.885, 0.961, 9.549], [5.002, 1.686, 6.098], [2.759, 5.348, 6.526], [5.724, 2.92, 5.352], [3.676, 1.326, 11.85], [4.638, 10.221, 9.844], [4.363, 10.442, 11.431], [7.14, 5.273, 12.135], [7.061, 8.225, 12.914], [7.448, 3.324, 8.874], [8.541, 5.216, 11.36], [1.737, 1.59, 7.945], [3.278, 9.264, 11.816], [8.158, 5.497, 5.738], [0.932, 2.723, 5.625], [3.029, 6.828, 5.944], [8.899, 5.19, 9.75], [0.019, 7.372, 11.035], [9.995, 9.21, 8.628], [9.831, 8.337, 9.956], [10.489, 3.048, 11.694], [6.322, 9.556, 6.142], [4.019, 7.942, 6.56], [8.679, 4.283, 8.416], [5.238, 5.537, 9.939], [9.425, 6.504, 11.855], [1.177, 5.092, 6.425], [6.14, 9.698, 7.76], [0.122, 8.522, 5.58], [0.079, 2.123, 13.002], [4.744, 5.787, 8.422], [5.435, 4.437, 5.807], [9.903, 0.354, 8.678], [4.658, 4.248, 10.827], [5.652, 0.36, 5.482], [0.051, 3.935, 6.202], [4.836, 4.055, 12.421], [9.838, 3.474, 7.597], [5.157, 2.942, 10.026], [8.956, 8.503, 7.616], [1.429, 0.043, 10.329], [1.717, 9.75, 11.759], [6.216, 2.32, 8.988], [4.578, 7.365, 7.996], [5.369, 8.294, 5.728], [9.338, 4.465, 5.249], [7.122, 9.434, 11.857], [8.583, 6.984, 5.338], [2.973, 9.179, 6.469], [0.338, 2.377, 10.236], [1.333, 9.26, 6.426], [5.412, 1.902, 7.643], [3.062, 4.47, 10.641], [9.041, 8.372, 5.994], [5.776, 10.311, 12.228], [1.845, 1.586, 6.325], [8.498, 10.252, 12.048], [5.596, 4.886, 7.369], [1.987, 5.351, 11.433], [6.162, 10.031, 9.313], [3.397, 1.702, 5.915], [1.126, 4.138, 12.124], [3.217, 5.222, 8.108], [0.969, 8.95, 7.983], [6.674, 5.241, 5.108], [6.519, 7.725, 23.465], [8.226, 1.032, 14.759], [10.475, 5.986, 23.839], [10.175, 7.995, 17.851], [3.253, 9.659, 16.321], [4.318, 8.761, 14.925], [2.417, 9.483, 23.886], [5.222, 9.474, 23.835], [2.736, 4.227, 22.062], [0.016, 4.238, 21.876], [5.77, 1.01, 17.022], [9.108, 2.663, 20.083], [2.418, 5.977, 23.88], [7.991, 0.728, 22.075], [6.517, 0.726, 23.462], [7.663, 9.479, 23.892], [4.475, 4.048, 19.49], [0.022, 0.729, 21.879], [9.778, 6.734, 15.708], [10.467, 2.49, 23.83], [2.741, 0.728, 22.071], [10.411, 4.883, 17.476], [5.272, 7.719, 21.877], [7.994, 7.732, 22.081], [7.143, 2.187, 15.852], [7.47, 0.969, 19.094], [6.441, 8.708, 19.214], [5.265, 4.224, 21.869], [2.411, 2.482, 23.881], [8.143, 3.215, 17.329], [9.151, 8.914, 16.343], [9.287, 9.401, 20.215], [6.191, 4.714, 13.826], [0.024, 7.744, 21.886], [7.221, 8.855, 16.026], [7.988, 4.234, 22.069], [3.856, 5.976, 22.352], [7.658, 2.479, 23.881], [9.106, 5.982, 22.365], [1.268, 4.231, 23.459], [3.262, 7.835, 19.519], [5.271, 0.721, 21.874], [4.019, 9.671, 20.246], [5.22, 5.97, 23.831], [7.247, 6.843, 19.492], [1.398, 0.125, 13.067], [0.052, 7.847, 19.767], [0.913, 6.526, 16.855], [5.216, 2.477, 23.828], [7.686, 6.363, 17.696], [3.883, 8.411, 17.79], [1.274, 7.732, 23.469], [1.268, 0.731, 23.464], [1.592, 6.646, 18.957], [3.857, 9.478, 22.358], [7.663, 5.975, 23.89], [9.101, 2.483, 22.356], [3.927, 5.994, 20.132], [10.473, 9.49, 23.85], [3.852, 2.478, 22.351], [5.552, 3.691, 17.765], [3.098, 2.552, 20.315], [9.405, 0.067, 17.422], [2.465, 0.672, 19.826], [1.619, 9.189, 19.782], [6.514, 4.226, 23.457], [9.443, 0.656, 19.26], [9.11, 9.482, 22.37], [2.742, 7.73, 22.074], [7.278, 3.138, 19.159], [5.572, 2.316, 19.82], [6.518, 4.999, 19.731], [2.998, 7.012, 14.394], [1.099, 6.29, 10.455], [7.178, 6.173, 15.014], [9.644, 0.354, 13.524], [8.53, 5.231, 16.307], [0.824, 1.49, 19.068], [0.83, 3.86, 19.39], [10.042, 9.396, 14.722], [3.036, 1.115, 15.57], [5.301, 2.987, 15.102], [2.238, 5.694, 15.591], [6.237, 7.896, 14.648], [9.053, 3.723, 11.754], [4.174, 2.407, 16.845], [7.792, 3.83, 14.836], [2.618, 2.203, 13.466], [3.017, 3.654, 18.044], [1.891, 8.314, 15.873], [9.118, 6.357, 20.166], [4.841, 6.251, 14.27], [5.701, 0.066, 19.016], [3.565, 0.633, 18.137], [2.511, 6.25, 12.654]]}, "structure_after_r2SCAN": {"cell_angstrom": [10.5, 10.5, 29.0], "elements": "O Si O O O O O O Si Si O O O Si O O O Si O O Si O O O Si Si O Si Si Si Si O O O O O O Si Si O Si O Si O O O O O Si Si O O O Si O O O Si O O Si O Si O O Si Si O O O O O Hf O O O Hf O O O O O O O O O Hf O Hf O O O O O O O Hf O O O O O Hf O Hf O O O Hf O Hf Hf Hf O O O Hf O Hf Hf O O O Hf Hf O Hf O Hf O O Hf O O O Hf O Hf Hf Hf O Hf O O Zr O O Zr Zr O Pm O O O O Zr O Zr O Pm O O O O Zr O O", "tags": "11000011000111110101000110110001100010001001010111000100100101010110100021211122221122221212212211122111121222221212111121122122212211111212211111111111111111111111111", "positions_angstrom": [[0.917, 8.404, 11.91], [0.796, 1.111, 9.246], [7.84, 9.416, 5.576], [8.157, 5.403, 7.365], [1.144, 0.239, 5.823], [3.814, 4.537, 5.563], [7.043, 8.963, 10.226], [6.931, 0.947, 9.527], [5.002, 1.686, 6.098], [2.759, 5.348, 6.526], [5.724, 2.92, 5.352], [3.807, 1.287, 11.844], [4.706, 10.173, 9.858], [4.48, 10.402, 11.447], [7.206, 5.299, 12.044], [7.352, 8.223, 12.833], [7.448, 3.324, 8.874], [8.631, 5.215, 11.331], [1.737, 1.59, 7.945], [3.381, 9.225, 11.825], [8.158, 5.497, 5.738], [0.932, 2.723, 5.625], [3.029, 6.828, 5.944], [8.961, 5.189, 9.726], [0.104, 7.351, 10.983], [9.995, 9.21, 8.628], [9.855, 8.327, 9.955], [10.563, 3.064, 11.691], [6.322, 9.556, 6.142], [4.019, 7.942, 6.56], [8.679, 4.283, 8.416], [5.228, 5.527, 9.937], [9.555, 6.466, 11.842], [1.177, 5.092, 6.425], [6.14, 9.698, 7.76], [0.122, 8.522, 5.58], [0.216, 2.146, 12.999], [4.744, 5.787, 8.422], [5.435, 4.437, 5.807], [9.903, 0.354, 8.678], [4.673, 4.211, 10.792], [5.652, 0.36, 5.482], [0.051, 3.935, 6.202], [4.865, 4.061, 12.384], [9.838, 3.474, 7.597], [5.195, 2.903, 10.026], [8.956, 8.503, 7.616], [1.511, 0.019, 10.274], [1.831, 9.727, 11.688], [6.238, 2.296, 8.976], [4.578, 7.365, 7.996], [5.369, 8.294, 5.728], [9.338, 4.465, 5.249], [7.282, 9.432, 11.777], [8.583, 6.984, 5.338], [2.973, 9.179, 6.469], [0.399, 2.351, 10.252], [1.333, 9.26, 6.426], [5.412, 1.902, 7.643], [3.074, 4.348, 10.555], [9.041, 8.372, 5.994], [5.908, 10.238, 12.204], [1.845, 1.586, 6.325], [8.619, 10.329, 11.896], [5.596, 4.886, 7.369], [2.058, 5.331, 11.306], [6.218, 10.013, 9.303], [3.397, 1.702, 5.915], [1.178, 4.19, 12.092], [3.217, 5.222, 8.108], [0.969, 8.95, 7.983], [6.674, 5.241, 5.108], [7.034, 7.679, 23.186], [8.435, 1.006, 14.612], [10.99, 5.94, 23.559], [10.585, 7.897, 17.604], [3.511, 9.682, 16.09], [4.555, 8.828, 14.672], [2.932, 9.436, 23.606], [5.737, 9.428, 23.555], [3.251, 4.181, 21.782], [0.531, 4.192, 21.596], [6.034, 0.97, 16.739], [9.53, 2.608, 19.79], [2.933, 5.93, 23.6], [8.507, 0.682, 21.795], [7.033, 0.679, 23.182], [8.179, 9.432, 23.612], [4.85, 4.01, 19.212], [0.538, 0.683, 21.599], [10.1, 6.6, 15.463], [10.983, 2.443, 23.55], [3.257, 0.681, 21.791], [10.775, 4.767, 17.276], [5.788, 7.673, 21.597], [8.509, 7.686, 21.801], [7.372, 2.208, 15.637], [7.827, 0.892, 18.787], [6.863, 8.631, 18.956], [5.78, 4.178, 21.589], [2.927, 2.435, 23.601], [8.463, 3.173, 17.075], [9.378, 8.708, 16.159], [9.766, 9.355, 19.932], [6.29, 4.705, 13.724], [0.539, 7.697, 21.606], [7.43, 8.848, 15.923], [8.503, 4.187, 21.789], [4.371, 5.93, 22.072], [8.174, 2.432, 23.601], [9.621, 5.936, 22.085], [1.783, 4.184, 23.179], [3.723, 7.81, 19.22], [5.786, 0.675, 21.594], [4.474, 9.655, 19.958], [5.736, 5.924, 23.551], [7.699, 6.79, 19.277], [1.509, 0.12, 12.987], [0.525, 7.781, 19.492], [1.245, 6.402, 16.63], [5.732, 2.431, 23.548], [8.179, 6.472, 17.464], [4.347, 8.486, 17.516], [1.789, 7.686, 23.189], [1.784, 0.685, 23.184], [2.063, 6.602, 18.667], [4.372, 9.432, 22.078], [8.179, 5.929, 23.61], [9.617, 2.436, 22.076], [4.42, 5.983, 19.847], [10.989, 9.444, 23.57], [4.367, 2.432, 22.071], [5.879, 3.604, 17.508], [3.463, 2.515, 20.043], [9.796, -0.098, 17.138], [2.836, 0.636, 19.593], [2.085, 9.125, 19.519], [7.029, 4.18, 23.177], [9.81, 0.577, 18.929], [9.625, 9.436, 22.09], [3.258, 7.684, 21.794], [7.659, 3.054, 18.935], [5.945, 2.308, 19.613], [6.968, 4.948, 19.41], [3.213, 7.095, 14.125], [1.156, 6.274, 10.339], [7.311, 6.131, 14.978], [9.807, 0.281, 13.389], [8.813, 5.172, 16.064], [1.198, 1.428, 18.791], [1.183, 3.739, 19.12], [10.113, 9.22, 14.479], [3.234, 1.149, 15.338], [5.513, 2.997, 14.905], [2.542, 5.697, 15.301], [6.452, 7.9, 14.536], [9.118, 3.716, 11.738], [4.415, 2.377, 16.609], [7.998, 3.835, 14.595], [2.642, 2.178, 13.352], [3.321, 3.659, 17.804], [2.177, 8.302, 15.694], [9.598, 6.287, 19.916], [5.039, 6.319, 14.084], [6.072, -0.074, 18.635], [3.855, 0.617, 17.866], [2.71, 6.273, 12.417]]}, "notes_on_the_results": {"known_limit": "Where our DFT code holds a lanthanide's 4f shell in the core, it uses pslibrary's PAW files with an added f projector. That projector was set by agreement with VASP, so a repeat in VASP isn't wholly independent. "}, "run_times": ["melt and quench of 2 cells with the learned potential PET-MAD, 64 runs (167 atoms): 2,367 to 5,759 s each on 4 vCPUs (AMD EPYC, Intel Xeon).", "r²SCAN relaxation in our DFT code, 127 runs (167 atoms): 127 to 958 s each on 16 vCPUs (AMD EPYC, Intel Xeon).", "HSE06 single point in our DFT code, 4 runs (167 atoms): 510 to 1,216 s each on 16 vCPUs (AMD EPYC, Intel Xeon)."]}